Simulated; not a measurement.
{"material": "Pnnm CrB₄(100) on Fm-3m TiC(100)", "family": "joints between two conductors", "design": {"substrate": "TiC", "film": "CrB4", "fit": 1}, "method": "One abrupt interface between two stoichiometric slabs in vacuum, at 0 K, with the film strained to the substrate. Indices are on the axes of each space group's standard setting. Each crystal was relaxed beforehand in r²SCAN+rVV10 in VASP. The learned potential PET-MAD ranked its faces and endings, and with D3 chose the arrangement, and but for magnetic metals and some other magnets set the film's thinning and inner displacements and each slab's far face, which DFT holds as they are. r²SCAN+rVV10 in our DFT code (PAW, 480 eV, dipole correction) relaxed up to 6 Å on each side of the interface, and the same atoms of each slab alone, for up to three pairs of endings. The values are those of the pair with the highest work of separation less the cost of its two cuts, which is the potential's less what the bare slabs gain in DFT.", "check_against_measurements": {"summary": "The works were compared with published values for 30 pairs. The 6 pairs of solid elements, whose values rest on estimated surface energies, were 0.27 J/m² off (root mean square), but the 24 of a metal on a carbide, nitride or boride, mostly measured as liquid drops and then raised by 28% (the median by which the solid metals' calculated surface energies exceed their liquids' measured surface tensions), were 1.3 J/m² too high on average, and their differences hardly beat predicting none (1.15 against 1.26 J/m²). The work functions of 41 faces, nearly all of elements, were 0.31 eV off, and 0.11 eV too low on average. Works between other compounds, and the distance, are unchecked. About a fifth of the library was added after this comparison: most of its magnets, ordered alloys and semimetals, every crystal of over 24 atoms, and those with Pr, Nd or a noble gas.", "properties": {"work of separation": {"bar": "missed, with an error in a change of 1.18 J/m², against a bar of 0.45 and 1.44 for predicting no change", "least_change_taken_as_resolved": "1.45 J/m²"}, "contact potential": {"bar": "missed, with an error in a change of 0.41 eV, against a bar of 0.30 and 0.82 for predicting no change", "least_change_taken_as_resolved": "0.45 eV"}}}, "warnings": ["Nothing tests how far the two crystals would react in time, or whether this interface could be grown. Other faces, endings or oxygen contents can give very different values."], "caution": "Some of these results are doubtful; see the notes after them.", "substrate": {"formula": "TiC", "space_group": "Fm-3m", "lattice_lengths_A": [4.326, 4.326, 4.326], "face": "(100)", "cells_in_the_ending": 1, "outer_planes_before_relaxing": "TiC, TiC at 2.2 Å", "on_the_relaxed_bare_face": "each element's outermost atom lies at a depth of 0.0 Å for C and 0.1 Å for Ti", "bare_work_function_eV": 4.6}, "film": {"formula": "CrB4", "space_group": "Pnnm", "lattice_lengths_A": [4.706, 5.452, 2.845], "face": "(100)", "cells_in_the_ending": 1, "outer_planes_before_relaxing": "B, B at 0.5 Å, Cr at 1.3 Å, B₂ at 2.2 Å (the cut goes through a plane of B₃, and leaves it partly filled, with B)", "on_the_relaxed_bare_face": "each element's outermost atom lies at a depth of 0.0 Å for B and 0.9 Å for Cr", "note": "The lattice lengths are the unstrained crystal's, and the bare levels the strained film's.", "bare_work_function_eV": 4.86}, "fit": "5 cells of CrB₄(100) on 8 of TiC(100), with [01-1] along [011], in 74.9 Å² and 221 atoms; the film is strained by +0.4% and −3.8% in the plane and +0.7% along its normal", "values": {"work_of_separation_J_per_m2": 2.95, "shortest_distance_across_A": 1.49, "contact_potential_eV": 0.26}, "standard_errors": {"work_of_separation_J_per_m2": 0.17, "contact_potential_eV": 0.5, "shortest_distance_across_A": 0.19}, "definitions": {"work_of_separation_J_per_m2": "The energy to part the interface into two relaxed slabs, with the film still strained.", "shortest_distance_across_A": "The shortest distance between an atom of the substrate and one of the film.", "contact_potential_eV": "The film's work function less the substrate's, on the bare faces that join.", "standard_errors": "Rough allowances for tied endings, a field in a slab, charge in r²SCAN's bands or a semimetal's gap on the k-mesh. They aren't statistical, and leave out the method's own error."}, "search": ["the learned potential PET-MAD, with D3's dispersion, relaxed 30 placings of 3 pairs of endings, and has a work of separation of 3.54 J/m² for this one", "TiC ends, before relaxing and in one cell of its face, in TiC, TiC at 2.2 Å", "CrB₄ ends, before relaxing and in one cell of its face, in B, B at 0.5 Å, Cr at 1.3 Å, B₂ at 2.2 Å (the cut goes through a plane of B₃, and leaves it partly filled, with B)"], "other_endings": ["in the same DFT with CrB₄ ending in Cr, B₂ at 0.9 Å, B₂ at 1.4 Å, Cr at 2.4 Å, which ranks 0.03 J/m² behind: contact potential −0.74 eV and work of separation 3.29 J/m², with a bare work function of 3.86 eV for CrB₄ and Cr–C nearest across (its joined cell's furthest atom, of C, moved 0.36 Å)", "in the same DFT with CrB₄ ending in B₂, B₂ at 0.7 Å, Cr at 1.6 Å, B₂ at 2.5 Å, which ranks 0.33 J/m² behind: contact potential +0.55 eV and work of separation 2.93 J/m², with a bare work function of 5.15 eV for CrB₄ and B–C nearest across (its joined cell's furthest atom, of B, moved 1.69 Å; less sure, for a rearranged joined cell and a rearranged bare slab)", "another pair of endings ties with the first, in this ranking or in the potential's alone, so its values could have come first"], "bonding": "shortest distance across 1.49 Å (B–C, the film's atom first); contacts within 1.17 times their covalent radii and 0.7 Å of both atoms' shortest: B–C 9.4 per nm² at 1.49–1.76 Å, B–Ti 10.7 per nm² at 2.17–2.70 Å, Cr–C 1.3 per nm² at 2.18 Å, Cr–Ti 6.7 per nm² at 2.77–3.05 Å", "structure": {"cell_A": [[6.118, 0.0, 0.0], [0.0, 12.236, 0.0], [0.0, 0.0, 38.4]], "symbols": "Ti C Ti C Ti C Ti C Ti C Ti C Ti C Ti C Ti C Ti C Ti C Ti C Ti C Ti C Ti C Ti C Ti C Ti C Ti C Ti C Ti C Ti C Ti C Ti C Ti C Ti C Ti C Ti C Ti C Ti C Ti C Ti C Ti C Ti C Ti C Ti C Ti C Ti C Ti C Ti C Ti C Ti C Ti C Ti C Ti C Ti C Ti C Ti C B B Cr B B B B Cr B B B B Cr B B B B Cr B B B B Cr B B B B Cr B B B B Cr B B B B Cr B B B B Cr B B B B Cr B B B B Cr B B B B Cr B B B B Cr B B B B Cr B B B B Cr B B B B Cr B B B B Cr B B B B Cr B B B B Cr B B B B Cr B B B B Cr B B B B Cr B B B B Cr B B B B Cr B B B B Cr B B", "substrate_atoms": 96, "positions_from_the_learned_potential_A": [[1.53, 1.53, 7.38], [6.12, 0.0, 7.28], [6.12, 0.0, 9.47], [1.53, 1.53, 9.45], [1.53, 1.53, 11.61], [6.12, 12.23, 11.6], [0.01, 0.0, 13.78], [1.53, 1.53, 13.76], [1.53, 1.53, 15.9], [0.01, 12.23, 15.98], [0.06, 0.04, 18.19], [1.54, 1.61, 17.9], [1.53, 4.59, 7.38], [6.12, 3.06, 7.28], [6.12, 3.06, 9.47], [1.53, 4.59, 9.45], [1.53, 4.59, 11.61], [6.12, 3.06, 11.6], [6.12, 3.06, 13.77], [1.52, 4.58, 13.79], [1.49, 4.59, 15.9], [6.1, 3.09, 15.98], [6.1, 3.05, 18.08], [1.52, 4.63, 18.42], [1.53, 7.65, 7.38], [6.12, 6.12, 7.28], [6.12, 6.12, 9.47], [1.53, 7.65, 9.45], [1.53, 7.65, 11.61], [6.12, 6.12, 11.6], [6.11, 6.12, 13.77], [1.52, 7.65, 13.78], [1.5, 7.64, 15.89], [6.1, 6.09, 16.0], [6.04, 6.17, 18.21], [1.5, 7.62, 18.2], [1.53, 10.71, 7.38], [6.12, 9.18, 7.28], [6.12, 9.18, 9.47], [1.53, 10.71, 9.45], [1.53, 10.71, 11.61], [6.12, 9.18, 11.6], [0.0, 9.18, 13.76], [1.54, 10.71, 13.76], [1.56, 10.72, 15.92], [0.01, 9.18, 15.92], [0.12, 9.14, 17.98], [1.62, 10.68, 17.97], [4.59, 1.53, 7.38], [3.06, 0.0, 7.28], [3.06, 0.0, 9.47], [4.59, 1.53, 9.45], [4.59, 1.53, 11.61], [3.06, 12.23, 11.6], [3.07, 0.0, 13.77], [4.6, 1.53, 13.79], [4.63, 1.51, 15.93], [3.1, 0.0, 15.96], [3.07, 0.03, 18.06], [4.66, 1.54, 18.27], [4.59, 4.59, 7.38], [3.06, 3.06, 7.28], [3.06, 3.06, 9.47], [4.59, 4.59, 9.45], [4.59, 4.59, 11.61], [3.06, 3.06, 11.6], [3.06, 3.06, 13.77], [4.58, 4.59, 13.79], [4.57, 4.6, 15.9], [3.07, 3.07, 15.9], [3.11, 2.94, 17.93], [4.39, 4.62, 18.46], [4.59, 7.65, 7.38], [3.06, 6.12, 7.28], [3.06, 6.12, 9.47], [4.59, 7.65, 9.45], [4.59, 7.65, 11.61], [3.06, 6.12, 11.6], [3.05, 6.12, 13.75], [4.59, 7.64, 13.75], [4.59, 7.65, 15.89], [3.02, 6.1, 15.87], [2.98, 6.18, 17.87], [4.52, 7.61, 17.9], [4.59, 10.71, 7.38], [3.06, 9.18, 7.28], [3.06, 9.18, 9.47], [4.59, 10.71, 9.45], [4.59, 10.71, 11.61], [3.06, 9.18, 11.6], [3.06, 9.18, 13.77], [4.59, 10.71, 13.79], [4.62, 10.72, 15.94], [3.07, 9.18, 15.93], [3.08, 9.14, 18.01], [4.6, 10.71, 18.29], [2.77, 10.79, 31.12], [1.35, 9.97, 30.75], [4.49, 11.46, 30.21], [0.25, 10.52, 29.46], [1.77, 9.76, 29.05], [6.07, 12.2, 28.98], [3.33, 10.51, 28.55], [1.48, 11.43, 27.76], [5.78, 0.11, 27.05], [3.05, 10.65, 26.73], [6.1, 10.66, 26.47], [1.5, 9.89, 26.18], [4.53, 11.43, 25.41], [0.22, 10.53, 24.65], [1.75, 9.75, 24.38], [6.01, 12.23, 24.12], [3.29, 10.51, 23.82], [1.44, 11.41, 23.11], [5.73, 0.13, 22.27], [3.0, 10.65, 21.98], [6.01, 10.69, 21.84], [1.47, 9.93, 21.45], [4.44, 11.44, 20.63], [0.22, 10.49, 20.22], [1.69, 10.84, 19.48], [3.99, 1.0, 31.12], [2.57, 0.18, 30.75], [5.71, 1.67, 30.21], [1.47, 0.73, 29.46], [2.99, 12.21, 29.05], [1.18, 2.41, 28.98], [4.55, 0.72, 28.55], [2.7, 1.65, 27.76], [0.88, 2.56, 27.05], [4.27, 0.86, 26.73], [1.21, 0.87, 26.47], [2.73, 0.1, 26.18], [5.76, 1.64, 25.41], [1.45, 0.74, 24.65], [2.97, 12.22, 24.37], [1.11, 2.43, 24.08], [4.5, 0.74, 23.79], [2.67, 1.62, 23.1], [0.86, 2.53, 22.23], [4.22, 0.9, 21.91], [1.18, 0.83, 21.72], [2.72, 0.09, 21.62], [5.75, 1.57, 20.59], [1.79, 0.29, 20.16], [1.66, 1.83, 19.41], [5.22, 3.45, 31.12], [3.8, 2.63, 30.75], [0.82, 4.12, 30.21], [2.7, 3.18, 29.46], [4.21, 2.42, 29.05], [2.4, 4.86, 28.98], [5.77, 3.17, 28.55], [3.93, 4.09, 27.76], [2.11, 5.0, 27.05], [5.5, 3.3, 26.73], [2.43, 3.31, 26.47], [3.95, 2.55, 26.18], [0.86, 4.09, 25.41], [2.67, 3.19, 24.65], [4.2, 2.44, 24.34], [2.36, 4.88, 24.07], [5.73, 3.19, 23.76], [3.94, 4.11, 23.03], [2.13, 5.03, 22.2], [5.46, 3.32, 21.77], [2.4, 3.3, 21.79], [3.91, 2.54, 21.42], [0.98, 4.07, 20.51], [2.78, 2.99, 20.18], [2.85, 4.53, 19.38], [0.32, 5.89, 31.12], [5.02, 5.07, 30.75], [2.04, 6.56, 30.21], [3.92, 5.63, 29.46], [5.44, 4.87, 29.05], [3.63, 7.3, 28.98], [0.88, 5.62, 28.55], [5.15, 6.54, 27.76], [3.33, 7.45, 27.05], [0.6, 5.75, 26.73], [3.65, 5.76, 26.47], [5.17, 4.99, 26.18], [2.09, 6.54, 25.41], [3.89, 5.63, 24.65], [5.43, 4.88, 24.32], [3.58, 7.31, 24.08], [0.85, 5.65, 23.76], [5.17, 6.55, 23.04], [3.33, 7.44, 22.23], [0.6, 5.81, 21.79], [3.69, 5.75, 21.63], [5.21, 5.02, 21.39], [2.16, 6.57, 20.47], [4.2, 5.61, 19.86], [4.17, 7.32, 19.4], [1.55, 8.34, 31.12], [0.13, 7.52, 30.75], [3.26, 9.01, 30.21], [5.14, 8.07, 29.46], [0.54, 7.32, 29.05], [4.85, 9.75, 28.98], [2.1, 8.06, 28.55], [0.25, 8.99, 27.76], [4.55, 9.9, 27.05], [1.83, 8.2, 26.73], [4.88, 8.21, 26.47], [0.28, 7.44, 26.18], [3.31, 8.99, 25.41], [5.12, 8.08, 24.65], [0.53, 7.31, 24.35], [4.8, 9.77, 24.14], [2.07, 8.07, 23.79], [0.26, 9.01, 23.1], [4.51, 9.91, 22.34], [1.79, 8.23, 21.86], [4.87, 8.23, 21.82], [0.28, 7.51, 21.4], [3.35, 9.0, 20.74], [5.33, 8.26, 20.17], [4.88, 9.81, 19.56]], "relaxed_positions_A": [[1.53, 1.53, 7.38], [6.12, 0.0, 7.28], [6.12, 0.0, 9.47], [1.53, 1.53, 9.45], [1.53, 1.53, 11.61], [6.12, 12.23, 11.6], [0.01, 0.0, 13.76], [1.53, 1.53, 13.77], [1.53, 1.54, 15.92], [-0.01, 12.24, 15.97], [-0.01, 0.09, 18.09], [1.53, 1.57, 17.95], [1.53, 4.59, 7.38], [6.12, 3.06, 7.28], [6.12, 3.06, 9.47], [1.53, 4.59, 9.45], [1.53, 4.59, 11.61], [6.12, 3.06, 11.6], [6.12, 3.05, 13.76], [1.52, 4.58, 13.79], [1.5, 4.59, 15.87], [6.1, 3.1, 15.98], [6.09, 3.05, 18.11], [1.52, 4.64, 18.58], [1.53, 7.65, 7.38], [6.12, 6.12, 7.28], [6.12, 6.12, 9.47], [1.53, 7.65, 9.45], [1.53, 7.65, 11.61], [6.12, 6.12, 11.6], [6.1, 6.12, 13.76], [1.53, 7.65, 13.78], [1.5, 7.62, 15.87], [6.11, 6.09, 16.01], [6.07, 6.19, 18.22], [1.52, 7.64, 18.15], [1.53, 10.71, 7.38], [6.12, 9.18, 7.28], [6.12, 9.18, 9.47], [1.53, 10.71, 9.45], [1.53, 10.71, 11.61], [6.12, 9.18, 11.6], [0.0, 9.18, 13.76], [1.53, 10.71, 13.76], [1.55, 10.71, 15.91], [0.01, 9.18, 15.93], [0.13, 9.19, 17.99], [1.59, 10.7, 17.97], [4.59, 1.53, 7.38], [3.06, 0.0, 7.28], [3.06, 0.0, 9.47], [4.59, 1.53, 9.45], [4.59, 1.53, 11.61], [3.06, 12.23, 11.6], [3.06, 0.0, 13.77], [4.59, 1.53, 13.79], [4.6, 1.52, 15.9], [3.09, -0.0, 15.97], [3.05, 0.01, 18.11], [4.64, 1.54, 18.2], [4.59, 4.59, 7.38], [3.06, 3.06, 7.28], [3.06, 3.06, 9.47], [4.59, 4.59, 9.45], [4.59, 4.59, 11.61], [3.06, 3.06, 11.6], [3.05, 3.05, 13.75], [4.58, 4.59, 13.79], [4.58, 4.59, 15.87], [3.07, 3.07, 15.93], [3.08, 2.94, 17.97], [4.41, 4.56, 18.59], [4.59, 7.65, 7.38], [3.06, 6.12, 7.28], [3.06, 6.12, 9.47], [4.59, 7.65, 9.45], [4.59, 7.65, 11.61], [3.06, 6.12, 11.6], [3.06, 6.13, 13.75], [4.58, 7.64, 13.76], [4.6, 7.64, 15.91], [3.03, 6.09, 15.92], [2.99, 6.17, 17.95], [4.53, 7.6, 17.95], [4.59, 10.71, 7.38], [3.06, 9.18, 7.28], [3.06, 9.18, 9.47], [4.59, 10.71, 9.45], [4.59, 10.71, 11.61], [3.06, 9.18, 11.6], [3.06, 9.17, 13.76], [4.59, 10.71, 13.8], [4.61, 10.71, 15.89], [3.08, 9.18, 15.94], [3.07, 9.11, 18.0], [4.61, 10.7, 18.43], [2.85, 10.6, 31.24], [1.43, 9.78, 30.86], [4.57, 11.27, 30.33], [0.33, 10.33, 29.58], [1.85, 9.57, 29.17], [6.16, 12.01, 29.1], [3.41, 10.32, 28.67], [1.56, 11.24, 27.87], [5.86, -0.08, 27.17], [3.14, 10.45, 26.84], [6.19, 10.47, 26.58], [1.59, 9.7, 26.29], [4.62, 11.24, 25.53], [0.31, 10.34, 24.76], [1.84, 9.58, 24.48], [6.09, 12.04, 24.2], [3.37, 10.34, 23.92], [1.53, 11.24, 23.21], [5.81, -0.07, 22.36], [3.07, 10.48, 22.02], [6.12, 10.46, 21.93], [1.54, 9.67, 21.68], [4.59, 11.23, 20.78], [0.32, 9.91, 20.34], [1.38, 10.86, 19.43], [4.08, 0.81, 31.24], [2.66, -0.01, 30.86], [5.8, 1.48, 30.33], [1.56, 0.54, 29.58], [3.08, 12.02, 29.17], [1.27, 2.22, 29.1], [4.63, 0.53, 28.67], [2.79, 1.46, 27.87], [0.97, 2.37, 27.17], [4.36, 0.67, 26.84], [1.29, 0.68, 26.58], [2.81, -0.09, 26.29], [5.84, 1.45, 25.53], [1.53, 0.55, 24.76], [3.06, 12.03, 24.46], [1.2, 2.24, 24.19], [4.58, 0.56, 23.89], [2.77, 1.46, 23.19], [0.93, 2.36, 22.34], [4.29, 0.7, 21.95], [1.23, 0.66, 21.84], [2.75, -0.09, 21.62], [5.83, 1.46, 20.7], [1.63, 0.2, 20.22], [1.62, 1.76, 19.48], [5.3, 3.25, 31.24], [3.88, 2.43, 30.86], [0.9, 3.93, 30.33], [2.78, 2.99, 29.58], [4.3, 2.23, 29.17], [2.49, 4.66, 29.1], [5.86, 2.98, 28.67], [4.01, 3.9, 27.87], [2.19, 4.81, 27.17], [5.58, 3.11, 26.84], [2.52, 3.12, 26.58], [4.04, 2.36, 26.29], [0.95, 3.9, 25.53], [2.75, 3.0, 24.76], [4.28, 2.24, 24.45], [2.44, 4.69, 24.17], [5.82, 3.0, 23.87], [4.02, 3.93, 23.14], [2.22, 4.84, 22.3], [5.55, 3.14, 21.88], [2.49, 3.12, 21.89], [3.99, 2.37, 21.54], [1.09, 3.91, 20.6], [2.84, 2.84, 20.26], [2.9, 4.48, 19.49], [0.41, 5.7, 31.24], [5.1, 4.88, 30.86], [2.12, 6.37, 30.33], [4.0, 5.43, 29.58], [5.52, 4.68, 29.17], [3.71, 7.11, 29.1], [0.96, 5.43, 28.67], [5.23, 6.35, 27.87], [3.42, 7.26, 27.17], [0.69, 5.56, 26.84], [3.74, 5.57, 26.58], [5.26, 4.8, 26.29], [2.17, 6.35, 25.53], [3.98, 5.44, 24.76], [5.51, 4.68, 24.45], [3.65, 7.12, 24.2], [0.93, 5.45, 23.88], [5.25, 6.34, 23.15], [3.44, 7.23, 22.36], [0.7, 5.62, 21.94], [3.79, 5.56, 21.74], [5.3, 4.84, 21.51], [2.3, 6.39, 20.62], [4.31, 5.51, 19.97], [4.28, 7.29, 19.48], [1.63, 8.15, 31.24], [0.21, 7.33, 30.86], [3.35, 8.82, 30.33], [5.23, 7.88, 29.58], [0.63, 7.12, 29.17], [4.94, 9.56, 29.1], [2.19, 7.87, 28.67], [0.34, 8.8, 27.87], [4.64, 9.71, 27.17], [1.91, 8.01, 26.84], [4.96, 8.02, 26.58], [0.36, 7.25, 26.29], [3.4, 8.79, 25.53], [5.2, 7.89, 24.76], [0.6, 7.12, 24.48], [4.88, 9.59, 24.25], [2.14, 7.88, 23.94], [0.34, 8.78, 23.27], [4.59, 9.73, 22.47], [1.89, 8.0, 22.06], [4.96, 8.05, 21.96], [0.37, 7.33, 21.58], [3.43, 8.77, 20.9], [5.51, 8.14, 20.31], [4.78, 9.65, 19.62]], "largest_force_eV_per_A": 0.064}, "notes_on_the_results": {"warnings": ["The joined cell has rearranged, moving an atom of B in CrB₄ by 1.8 Å, and another search could end elsewhere.", "Alone, the slab of CrB₄ has rearranged, moving an atom of B by 2.2 Å. Its bare levels are that slab's, and the work is measured against it."]}, "run_times": ["structure search with the learned potential PET-MAD and D3 (221 atoms): 550 s on 16 vCPUs (AMD EPYC).", "r²SCAN+rVV10 relaxation of a slab in our DFT code, 7 runs (96 to 221 atoms): 103 to 2,445 s each on 16 vCPUs (Intel Xeon).", "r²SCAN+rVV10 single point of a slab in our DFT code, 7 runs (96 to 221 atoms): 158 to 577 s each on 16 vCPUs (Intel Xeon)."]}